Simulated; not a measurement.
{"fragment": "RhCl(CO)", "formula": "RhCOCl", "face": "Rh(111)", "about": "Part of a network of reactions for the thermal atomic layer deposition of Rh on itself. The slab was cut from the crystal at rev-vdW-DF2's lattice (a = 3.811 Å), and is 6.6 Å thick, with its lowest 50% of atoms held. In rev-vdW-DF2's tests of this slab with Cl, CO and an adatom, a finer k-mesh than the energies' moved an energy of adsorption by up to 0.01 eV (0.6%), a wider cell (where the site was the same) by 0.04 eV (2.1%), and more held layers by 0.06 eV (3.0%), where the percentages are of those energies' mean size. The clean slab has no moment in rev-vdW-DF2, but r²SCAN+rVV10 has a magnetic state that is 3 meV an atom lower, which isn't used.", "method": "Plane-wave PAW DFT. rev-vdW-DF2 made the structures and vibrations, from starts that learned potentials proposed, and r²SCAN+rVV10, optB88-vdW and RPBE are single points on those structures. optB88-vdW is close kin to rev-vdW-DF2, so their agreement shows little, and RPBE has no dispersion, so it binds large fragments too weakly. A star marks what is adsorbed. Each fragment is alone in its cell on a clean face, where a film that grows is crowded and rough. Energies are electronic, with no zero-point energy unless they say so. The slab is Rh64, with its lowest 32 atoms held, in a cell of 1.01 nm² by 22.5 Å, with a dipole correction. Its k-mesh is 2×2 shifted for structures and 3×3 shifted for energies, which are extrapolated from a Gaussian smearing of 0.2 eV. Each energy had a search for lower electronic states. rev-vdW-DF2's also tested for a magnet, and the other methods have spin only where it found one. Free molecules and solids were relaxed in rev-vdW-DF2 too, in cells and meshes of their own, and each method has one cutoff for them and the slab. Atoms count as bonded within 1.22 times the sum of their covalent radii plus 0.1 Å, and hollows of different stacking aren't told apart. Wavenumbers are with the slab held still, so by the reduced mass the stretch of a bond to one of its atoms is too low, by up to about half where that atom is much the lighter.", "search": "The learned potential PET-MAD relaxed 112 starts, which were made by docking it at random sites. It then tried 64 changes to the lowest. Another learned potential relaxed 144 more starts. DFT relaxed 4 of the proposed structures.", "known_errors": ["Against 9 binding energies of H, O and small molecules on Ru, Rh and Ir, derived from measurements, the mean absolute error was 0.33 eV (29% of the mean size) in rev-vdW-DF2, 0.49 (43%) in r²SCAN+rVV10, 0.33 (29%) in optB88-vdW and 0.29 (25%) in RPBE. In rev-vdW-DF2, all of them were too strong. RPBE's error is mostly that of NH₃ and two alkanes, which it binds too weakly or not at all. In rev-vdW-DF2, 7 differences between them of over 0.2 eV (0.61 on average) were 25% off, and 100% had the right sign. So rev-vdW-DF2 missed our pass mark (0.2 eV and 25%, with differences under 50% off and 85% right in sign). Trends between faces are barely tested. No measured case had a halogen, a precursor or a large ligand, or was on Mo or a compound.", "In all 26 whole reactions that were checked against tabulated enthalpies (of metal halides, carbonyls and RuO₄), all four methods put the way from the gaseous precursor to the film too far uphill, by a mean 1.6 to 1.9 eV a molecule (47% to 57% of the mean size). Their spread doesn't show this error, and how it's shared among the steps is unknown.", "A random 75 early fragments were searched again, about three times as hard and from another seed. In rev-vdW-DF2 that found a state over 0.1 eV lower (3% of a mean formation energy) in 6 of them, by at most 0.8 eV. The larger ones among them had had about 50 to 65 starts on PET-MAD, where later ones have 112."], "formation_energy_eV": {"reaction": "Rh(solid) + CH4(g) + H2O(g) + HCl(g) → RhCl(CO)* + 3.5 H2(g)", "rev-vdW-DF2": 0.42, "r²SCAN+rVV10": 0.37, "optB88-vdW": 0.25, "RPBE": 1.13, "range": "0.88 eV, 162% of their mean size (0.17 eV without RPBE)", "signs": "agree"}, "in_rev-vdW-DF2": {"bonded": "Rh to 3 Rh; C to 1 Rh; Cl to 1 Rh", "bonds_to_the_slab_Å": {"Rh1–Rh(s)": [2.5, 2.51, 2.68], "C2–Rh(s)": [1.99], "Cl4–Rh(s)": [2.42]}, "own_bonds_Å": {"Rh1–C2": 1.98, "C2–O3": 1.18, "Rh1–Cl4": 2.34}, "bader_charge_e": -0.38, "bader_charges_e": {"Rh1": 0.29, "C2": 0.81, "O3": -1.07, "Cl4": -0.41}, "work_function_eV": {"clean": 5.43, "with_it": 5.57}, "d_band_centre_of_the_bonded_atoms_when_clean_eV": -1.77, "largest_move_of_a_slab_atom_Å": 0.2, "wavenumbers_cm-1": "36 67 81 113 168 185 204 279 399 417 432 1819", "poses_and_their_eV_above_it_on_the_structures_mesh": [["Rh to 3 Rh; C to 1 Rh; Cl to 1 Rh", 0.0], ["Rh to 3 Rh; C to 1 Rh; Cl to 1 Rh", 0.02]], "structure_Å": "Rh1 0.00 0.00 2.02; C2 -1.72 -0.97 2.19; O3 -2.37 -1.33 3.10; Cl4 1.98 1.15 2.48; Rh(s) 1.03 -1.05 -0.02; Rh(s) -0.40 1.41 -0.01; Rh(s) -1.70 -0.98 0.20; Rh(s) 2.35 1.35 0.09"}, "run_times": ["a search for a fragment's poses with the learned potential PET-MAD (68 atoms): 409 s on 16 vCPUs (AMD EPYC).", "relaxations with a learned potential, and not DFT (68 atoms): 15 s on one shared H100.", "rev-vdW-DF2 relaxation of a slab, 5 runs (64 to 68 atoms): 27 to 398 s each on 16 vCPUs (AMD EPYC).", "rev-vdW-DF2 single point on a slab, with a search for lower electronic states, 3 runs (64 to 68 atoms): 21 to 354 s each on 16 vCPUs (AMD EPYC).", "r²SCAN+rVV10 single point on a slab, with a search for lower electronic states, 2 runs (64 to 68 atoms): 103 to 216 s each on 16 vCPUs (AMD EPYC).", "optB88-vdW single point on a slab, with a search for lower electronic states, 2 runs (64 to 68 atoms): 43 to 69 s each on 16 vCPUs (AMD EPYC).", "RPBE single point on a slab, with a search for lower electronic states, 2 runs (64 to 68 atoms): 26 to 68 s each on 16 vCPUs (AMD EPYC).", "rev-vdW-DF2 force constants of an adsorbate by finite differences in the DFT code (68 atoms): 460 s on 16 vCPUs (AMD EPYC)."]}